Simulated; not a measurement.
{"formula": "HoErAc2O6", "space_group": "P2_1/c", "property": "effective masses", "method": {"name": "r²SCAN without spin–orbit coupling or phonons, as the bare bands' conductivity masses, averaged over each edge's carriers at 300 K", "program": "Our DFT code and BoltzTraP2 26.3.1"}, "notes": ["A carrier's mass is the harmonic mean over directions.", "The distance to the next band is the least at one k-point, among the states within 0.1 eV of the edge.", "Spin–orbit coupling on its heavy atoms can change the masses markedly.", "Real 4f levels, which are left out, can lie within the gap, and then take the place of a band edge.", "Coordinates of k are in the reciprocal axes of the conventional cell.", "The remaining notes are on the crystal's structure and ground state.", "Ho and Er are calculated as trivalent, with their 4f electrons held in the core, so those moments and levels are left out. Their PAW files are pslibrary's, regenerated with an added f projector that was set by agreement with VASP.", "The gap in r²SCAN is usually too narrow, but the 4f levels that are left out, above all Pr's and Tb's, can really lie inside a wide gap, and make the real one narrower still.", "The ground state's values with spin–orbit coupling are our DFT code's without it, plus the changes that VASP finds in r²SCAN, since our DFT code can't add it with our PAW files that hold 4f electrons in the core."], "caution": "Some of these results are doubtful; see the notes after them.", "structure": {"cell": {"a": 5.984, "b": 6.135, "c": 10.437, "beta": 124.96}, "sites": [["Ho", "2a", 0, 0, 0], ["Er", "2d", 0.5, 0, 0.5], ["Ac", "4e", 0.2628, 0.0461, 0.75], ["O", "4e", 0.1416, 0.0434, 0.2507], ["O", "4e", 0.2595, 0.7004, 0.0585], ["O", "4e", 0.3593, 0.2017, 0.0588]], "relaxed_in": "r²SCAN", "starting_structure": "a calculated one from the Alexandria database"}, "values": {"electron_mass_mₑ": 0.36, "electron_masses_by_direction_mₑ": {"normal to the ab plane": 0.35, "along b": 0.36, "along a": 0.38}, "electron_density_of_states_mass_mₑ": 0.36, "effective_density_of_conduction_states_at_300_K_per_cm3": 5.3e+18, "conduction_bottom_at": "Γ", "distance_to_the_next_conduction_band_eV": 0.28, "hole_mass_mₑ": 3.3, "hole_masses_by_direction_mₑ": {"along a": 2.2, "along b": 4.0, "normal to the ab plane": 4.8}, "hole_density_of_states_mass_mₑ": 6.9, "effective_density_of_valence_states_at_300_K_per_cm3": 4.6e+20, "valence_top_at": "near k = (0.32, 0.11, −0.36)", "distance_to_the_next_valence_band_eV": 0.0}, "ground_state": {"method": "r²SCAN", "program": "our DFT code", "energy_above_hull_meV_per_atom": 0, "magnetic_order_without_4f_moments": "none"}, "notes_on_the_results": {"on_the_method": {"known_error": "We have no test on bands as narrow as its holes', whose masses depend strongly on the functional, and whose real carriers often hop as small polarons."}}, "run_times": {"this_property": ["Our DFT code, r²SCAN single point with band energies, 6 runs (20 atoms, 36 k-points): from 16 s (bands at 46 k-points) to 88 s (bands at 289 k-points) on 16 vCPUs, summing to 5.2 min.", "Our DFT code, r²SCAN single point with band energies (20 atoms, 36 k-points, bands at 1 k-point): 28 s on 4 vCPUs (Intel Xeon).", "BoltzTraP2, band interpolation and Boltzmann transport (20 atoms, 12 bands, 620 irreducible k-points): 27 s on 4 vCPUs (Intel Xeon).", "Together these used 87 vCPU-minutes."]}}